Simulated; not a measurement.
{"formula": "Ba9Nb2O(CN2)N8", "space_group": "P-1", "property": "band gap", "method": {"name": "HSE06, without phonons or spin–orbit coupling, but for the values that name the coupling", "program": "dft", "known_error": "In our tests on 25 oxides of early transition metals to which it gave 2 to 4 eV, HSE06 missed the measured gap, mostly an edge of absorption, by 0.4 eV on average, and was usually too wide."}, "notes": ["HSE06's band edges were sought on its k-mesh, at points where the ground state's bands lie at or near their edges, and where its own levels pointed to a narrower gap. So a place that symmetry doesn't fix is usually taken from those bands, and is only rough.", "Coordinates of k are in the reciprocal axes of the conventional cell."], "structure": {"cell": {"a": 8.021, "b": 9.64, "c": 12.656, "alpha": 76.04, "beta": 85.77, "gamma": 87.89}, "sites": [["Ba", "2i", 0.0012, 0.1796, 0.0803], ["Ba", "2i", 0.03, 0.879, 0.3719], ["Ba", "2i", 0.0382, 0.5696, 0.2266], ["Ba", "2i", 0.2341, 0.791, 0.6582], ["Ba", "2i", 0.2449, 0.4859, 0.4982], ["Ba", "2i", 0.3257, 0.9183, 0.1187], ["Ba", "2i", 0.4673, 0.2593, 0.1179], ["Ba", "2i", 0.4858, 0.4313, 0.7763], ["Ba", "2i", 0.4908, 0.1167, 0.6079], ["Nb", "2i", 0.23, 0.1353, 0.8368], ["Nb", "2i", 0.2325, 0.2022, 0.3795], ["C", "2i", 0.2381, 0.558, 0.9657], ["O", "2i", 0.283, 0.6994, 0.3227], ["N", "2i", 0.0057, 0.8655, 0.1212], ["N", "2i", 0.0437, 0.3294, 0.4152], ["N", "2i", 0.1973, 0.5751, 0.8713], ["N", "2i", 0.2122, 0.1307, 0.2477], ["N", "2i", 0.2378, 0.032, 0.4986], ["N", "2i", 0.2592, 0.2947, 0.7062], ["N", "2i", 0.2858, 0.5517, 0.0573], ["N", "2i", 0.3012, 0.9537, 0.8006], ["N", "2i", 0.3568, 0.1726, 0.9533], ["N", "2i", 0.4402, 0.3068, 0.378]], "relaxed_in": "r²SCAN", "starting_structure": "a measured one from the Crystallography Open Database"}, "values": {"band_gap_eV": 2.75, "gap_type": "indirect", "valence_top_at": "near k = (−0.14, 0.33, 0.57)", "conduction_bottom_at": "near k = (0.02, 0.17, 0.11)", "least_direct_gap_eV": 2.79, "least_direct_gap_at": "near k = (0, 0.17, 0.17)", "band_gap_with_spin_orbit_eV": 2.74}, "ground_state": {"method": "r²SCAN", "program": "dft", "energy_above_hull_meV_per_atom": 0, "band_gap_eV": 2.11, "magnetic_order": "none"}, "notes_on_the_results": {"notes": ["At their nearest, the two edges' k-points lie 0.27 Å⁻¹ apart.", "The gap with spin–orbit coupling is HSE06's, less the 0.01 eV that the coupling takes from the gap in r²SCAN on this structure."]}, "run_times": {"this_property": ["HSE06 single point with band energies (46 atoms, 6 k-points, bands at 9 k-points): 92 s on 32 vCPUs (AMD EPYC).", "r²SCAN+SOC single point with band energies (46 atoms, 18 k-points, with a search for the band edges over many further k-points): 2.3 min on 16 vCPUs (AMD EPYC).", "Together these used 86 vCPU-minutes.", "Of these, the runs added for a study of the band edges with spin–orbit coupling (methods run: r²SCAN+SOC) used 37 vCPU-minutes.", "A calculation may also rest on runs that weren't added for it."]}}